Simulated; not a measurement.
{"formula": "Mn2TiO6", "space_group": "P-31m", "property": "refractive index and optical absorption", "method": {"name": "r²SCAN+U by independent particles, moved to HSE06's gap, without excitons, local fields, phonons or spin–orbit coupling", "program": "dft", "known_error": "We have no test on magnets, and in our tests on 54 other crystals with direct gaps over 1.2 eV, it missed the refractive index measured below the gap by 3% on average."}, "notes": ["In a magnet one shift for all transitions is crude, and those within an ion's own shell, which colour many such crystals, are missing.", "The onsets share the error of HSE06's gap. In our tests on 44 magnetic insulators of 3d metals, HSE06 missed the measured gap, mostly an edge of absorption, by 0.7 eV on average, and was usually too wide.", "The remaining notes are on the crystal's structure and ground state.", "In our tests on oxides, the gap in r²SCAN with a U missed measured ones by 0.5 eV on average, and was about as often too wide as too narrow.", "r²SCAN+U can choose the wrong magnetic order, or give one to a crystal that really has none."], "structure": {"cell": {"a": 4.78, "c": 4.326}, "sites": [["Mn", "2c", "1/3", "2/3", 0], ["Ti", "1b", 0, 0, 0.5], ["O", "6k", 0.3402, 0, 0.2388]], "relaxed_in": "r²SCAN+U (U = 1.7 eV on Mn and 1.4 eV on Ti)", "starting_structure": "a calculated one from the Open Quantum Materials Database"}, "values": {"refractive_index_at_long_wavelengths": 2.67, "electronic_permittivity": 7.14, "refractive_index_at_589_nm": 2.88, "refractive_index_at_589_nm_by_polarisation": {"across c": 2.88, "along c": 2.87}, "birefringence_at_long_wavelengths": 0.033, "birefringence_at_589_nm": 0.01, "abbe_number": 9.8, "onset_of_direct_absorption_at_1_per_μm_eV": 3.03, "onset_above_band_gap_eV": 0.11, "onset_of_direct_absorption_at_10_per_μm_eV": 3.26, "direct_absorption_at_589_nm_per_μm": 0, "efficiency_of_an_ideal_solar_cell_0.5_μm_thick_by_direct_absorption_percent": 4.1}, "ground_state": {"method": "r²SCAN+U", "program": "dft", "energy_above_hull_meV_per_atom": 27, "magnetic_order": "antiferromagnetic"}, "notes_on_the_results": {"notes": ["Every transition is moved up by 1.07 eV, which makes the least direct gap 3.00 eV, as in HSE06. The band gap in HSE06 is 2.92 eV, and without phonons nothing is absorbed between the two.", "The transition across r²SCAN+U's least direct gap is weak: its Kane energy 2|p|²/m is 0.04 eV, as a mean over polarisations (0.06 across c and 0.00 along c). The first transition at that point whose mean Kane energy is 1 eV or more lies 1.56 eV higher.", "The polarisations' onsets lie close together: their spread, from where one reaches 1 per μm to where all do, is 0.06 eV.", "Up to 10 eV, the mean ε₂, smoothed, has peaks of 12 at 4.2 eV, 9.6 at 5.5 eV and 8.4 at 6.7 eV.", "Sunlight (AM1.5G) offers 2.3 mA/cm² above the band gap of 2.92 eV, of which a film 500 nm thick on a mirror, with no reflection at its front, absorbs 1.7 by direct transitions. With only the radiative loss of a perfect absorber with that gap, a film's efficiency would be 4.1%."]}, "run_times": {"this_property": ["HSE06 single point with band energies (18 atoms, 48 k-points, bands at 3 k-points, spin-polarised): 55 s on 16 vCPUs (Intel Xeon).", "r²SCAN+U single point with independent-particle optics, 2 runs (18 atoms, 320 k-points, spin-polarised): 16 s (1 k-point for the optics, 54 empty bands) and 7.3 min (73 empty bands) on 16 vCPUs (AMD EPYC).", "Together these used 2.3 vCPU-hours."]}}